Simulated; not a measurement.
{"formula": "Sc2Te3", "space_group": "R-3", "property": "electronic permittivity and Born charges", "method": {"name": "HSE06 perturbation theory, with the ions held, on the structure from r²SCAN+rVV10", "program": "dft", "known_error": "In our tests of HSE06 on 19 crystals without moments, the electronic permittivity was typically 2% from the measured one, and at worst 35% too low."}, "notes": ["The structure's stability wasn't tested in HSE06.", "The remaining notes are on the crystal's structure and ground state.", "The ground state's two gaps alone don't show whether spin–orbit coupling has inverted the bands.", "Without spin–orbit coupling, a narrow gap in r²SCAN+rVV10 of a compound of Sb, Te, Hg or Tl can be too wide as well as too narrow.", "With spin–orbit coupling a gap in r²SCAN+rVV10 is usually too narrow, unless the bands are inverted, so it needn't be nearer the real one than the gap without."], "caution": "Some of these results are doubtful; see the notes after them.", "structure": {"cell": {"a": 7.14, "c": 20.356}, "sites": [["Sc", "3a", 0, 0, 0], ["Sc", "3b", 0, 0, 0.5], ["Sc", "6c", 0, 0, 0.1719], ["Te", "18f", -0.0012, 0.3382, 0.2501]], "relaxed_in": "r²SCAN+rVV10", "starting_structure": "a calculated one from the Open Quantum Materials Database"}, "values": {"electronic_permittivity": null, "refractive_index": null, "principal_refractive_indices": null, "birefringence": null, "reflectance_below_the_gap": null, "electronic_polarisability_Å3_per_formula_unit": null, "electronic_permittivity_tensor": null, "born_charges_e": null}, "ground_state": {"method": "r²SCAN+rVV10", "program": "dft", "energy_above_hull_meV_per_atom": 0, "magnetic_order": "none"}, "notes_on_the_results": {"notes": ["The numbers that follow are only as calculated, and are too unsure to count as results. The response to a field didn't converge with the k-points of our usual mesh, and no finer one was run. The DFT code puts the error of ε∞ at 2.3.", "Electronic permittivity ε∞, with the ions held: 10.33 in the plane of a and b and 10.07 along c, with a mean of 10.25. Well below the gap and above the vibrations, the mean gives a refractive index of 3.201, and the birefringence is 0.040, with the lower index for a field along c.", "Born charges in e, as means over directions: Sc1 +4.76 (principal values +3.67, +3.67 and +6.93), Sc2 +3.90 (principal values +2.50, +4.60 and +4.60), Sc3 +3.37 (principal values +2.33, +3.89 and +3.89), Te −2.57 (principal values −3.81, −2.35 and −1.53).", "Where the gap without exact exchange is narrow or closed, as it is here, HSE06's electronic permittivity can be far off.", "Spin–orbit coupling more than halves the gap in r²SCAN+rVV10, so these values, which leave it out, may be far off."]}, "run_times": {"this_property": ["HSE06 single point (10 atoms, 3×3×3 k-mesh): 15 s on 16 vCPUs (AMD EPYC).", "HSE06 DFPT permittivity and Born charges with their ground state (10 atoms, 3×3×3 k-mesh, 4×4×4 k-mesh for the field's response in a reduced basis, 2×2×2 k-mesh for the exact exchange in that response): 13 min on 32 vCPUs (AMD EPYC).", "Together these used 6.9 vCPU-hours."]}}